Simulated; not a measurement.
{"formula": "HgTe", "space_group": "F-43m", "property": "Seebeck coefficient against doping and temperature", "of": {"carriers": "electrons"}, "method": {"name": "Boltzmann equation at a constant relaxation time, on r²SCAN's bands with spin–orbit coupling and without rVV10", "program": "The DFT code and BoltzTraP2 26.3.1", "known_error": "In our tests on six undoped semimetals at 300 K, it had the wrong sign in four, and missed the measured coefficients by 9 to 177 μV/K. In our tests on 18 doped crystals with gaps under 1 eV in r²SCAN, it missed 76 measured coefficients by 24 μV/K in the median, and nine in ten by under 100."}, "notes": ["BoltzTraP2 interpolated the bands from 83 k-points that symmetry leaves distinct, and misses further points near the edges by about 1 meV.", "The undoped values hang on the gap, and the coefficient above all on the assumption that electrons and holes have the same relaxation time.", "Each mass is that of one parabolic band with as many electrons and the same conductivity or Seebeck coefficient. Those are of the electrons alone, and count the undoped crystal's own among them.", "While one sign of carrier conducts, the coefficient depends on how the relaxation time changes with energy, and not on its length. The second set of values has scattering in proportion to the density of states, which in doped crystals missed measurements by more, nearly always falling short, and sometimes had the wrong sign.", "Doping only moves the Fermi level in the static crystal's bands, which is crude at 10²¹ per cm³. Phonon drag and polarons are left out, and whether the crystal can be so doped or so heated isn't calculated."], "caution": "Some of these results are doubtful; see the notes after them.", "values": {"net_doping_per_cm3": [1e+18, 1e+19, 1e+20, 1e+21], "seebeck_coefficient_microvolt_per_K": {"300 K": [-65, -75, -25, null], "600 K": [-48, -89, -54, null], "900 K": [-42, -72, -94, null]}, "seebeck_coefficient_with_scattering_by_density_of_states_microvolt_per_K": {"300 K": [-90, -38, 1, null], "600 K": [-86, -65, 0, null], "900 K": [-78, -68, -6, null]}, "conductivity_over_relaxation_time_1e18_per_ohm_m_s": {"300 K": [0.73, 2.0, 12, null], "600 K": [1.8, 2.5, 12, null], "900 K": [3.3, 3.6, 11, null]}, "undoped_seebeck_coefficient_microvolt_per_K": {"300 K": -45, "600 K": -41, "900 K": -38}, "undoped_seebeck_coefficient_with_scattering_by_density_of_states_microvolt_per_K": {"300 K": -97, "600 K": -88, "900 K": -79}, "undoped_conductivity_over_relaxation_time_1e18_per_ohm_m_s": {"300 K": 0.68, "600 K": 1.8, "900 K": 3.2}, "undoped_carriers_of_each_sign_per_cm3": {"300 K": 2.4e+18, "600 K": 7.3e+18, "900 K": 1.5e+19}, "fermi_level_above_the_conduction_band_bottom_eV": {"300 K": [0.05, 0.13, 0.45, null], "600 K": [0.08, 0.13, 0.44, null], "900 K": [0.12, 0.15, 0.41, null]}, "conductivity_mass_in_electron_masses": {"300 K": [0.13, 0.14, 0.24, null], "600 K": [0.15, 0.16, 0.24, null], "900 K": [0.18, 0.18, 0.25, null]}, "seebeck_mass_in_electron_masses": {"300 K": [0.12, 0.12, 0.18, null], "600 K": [0.13, 0.13, 0.2, null], "900 K": [0.15, 0.15, 0.24, null]}, "highest_power_factor_over_relaxation_time_1e10_W_per_m_K2_s": {"300 K": 1.1, "600 K": 4.0, "900 K": 15}, "doping_at_that_power_factor_per_cm3": {"300 K": 9e+18, "600 K": 1e+20, "900 K": 2e+20}, "seebeck_coefficient_at_that_power_factor_microvolt_per_K": {"300 K": -78, "600 K": -53, "900 K": -98}, "gap_of_these_bands_eV": 0.0}, "structure": {"cell": {"a": 6.526}, "sites": [["Hg", "4a", 0, 0, 0], ["Te", "4c", 0.25, 0.25, 0.25]], "relaxed_in": "r²SCAN+rVV10", "starting_structure": "a measured one from the Crystallography Open Database"}, "ground_state": {"method": "r²SCAN+rVV10", "program": "dft", "energy_above_hull_meV_per_atom": 0, "magnetic_order": "none"}, "notes_on_the_results": {"notes": ["The undoped crystal's own electrons and holes change the coefficient by 10 μV/K or more up to 10¹⁸ per cm³ at 300 K, up to 10¹⁹ at 600 K and up to 10¹⁹ at 900 K, and the second set's often at heavier doping and lower temperature too. Those values hang on the gap, and on giving electrons and holes the same relaxation time. r²SCAN can close a real gap. HSE06 gives these bands no gap.", "The bands have next to no gap or overlap, against a gap or overlap of under 0.05 eV without spin–orbit coupling. A narrow gap or an overlap can change much with the method, and these results with it.", "Within 0.3 eV of their bottom, the conduction bands have minima at Γ (one valley).", "If the real crystal has a gap, even HSE06 may leave it too narrow or closed, since the structure was relaxed without one, which can move the bonds that set it.", "A null Seebeck coefficient at one doping is where the Fermi level would lie over 0.5 eV beyond the gap, which wasn't calculated.", "The highest power factor is sought among the dopings of 10¹⁷ to 10²¹ per cm³ that give the coefficient the carriers' own sign, and leave the Fermi level within 0.5 eV of the gap. At 600 and 900 K it is still rising at one of those limits. At 300, 600 and 900 K its coefficient is under 100 μV/K in size, so the carriers' own conduction of heat would leave a poor thermoelectric.", "The remaining notes are on the crystal's structure and ground state.", "The ground state's bands, in r²SCAN+rVV10, touch or overlap only slightly, and that functional can close a real gap."]}, "run_times": {"this_property": ["r²SCAN single point, 2 runs (2 atoms): 2 s (5×5×5 k-mesh) and 5 s (15×15×15 k-mesh) on 4 vCPUs.", "r²SCAN single point with band energies, 3 runs (2 atoms, 9×9×9 k-mesh): from 3 s (bands at 2 k-points) to 11 s (bands at 332 k-points) on 4 vCPUs (AMD EPYC), summing to 20 s.", "r²SCAN+SOC single point with band energies, 4 runs (2 atoms, 9×9×9 k-mesh): from 10 s (bands at 24 k-points) to 16 s (bands at 51 k-points) on 4 vCPUs (AMD EPYC), summing to 51 s.", "BoltzTraP2, band interpolation and Boltzmann transport (2 atoms, 8 bands, 83 irreducible k-points): 11 s on 4 vCPUs (AMD EPYC).", "BoltzTraP2, band interpolation and search for valleys (2 atoms, 8 bands, 83 irreducible k-points): 10 s on 4 vCPUs (AMD EPYC).", "Together these used 6.6 vCPU-minutes."]}}